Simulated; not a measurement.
{"material": "A free film of polar orthorhombic (Pca2₁) Hf0.5Zr0.5O2 with (111) faces, 5 layers of cations thick, at its crystal's own lattice, with 3 × (H2O taken up) on each face of the cell", "series": ["A free film of polar orthorhombic (Pca2₁) Hf0.5Zr0.5O2 with (111) faces, 5 layers of cations thick, at its crystal's own lattice, with both faces ended alike. What changes is the ending.", "A free film of a compound in the phase polar orthorhombic (Pca2₁) with (111) faces, 5 layers of cations thick, at its crystal's own lattice, with 3 × (H2O taken up) on each face of the cell. What changes is the compound.", "A free film of Hf0.5Zr0.5O2 with faces that come from the fluorite cube's {111}, 5 layers of cations thick, at its crystal's own lattice, with 3 × (H2O taken up) on each face of the cell. What changes is the phase and its face.", "A free film of polar orthorhombic (Pca2₁) Hf0.5Zr0.5O2 with (111) faces, 5 layers of cations thick, at its crystal's own lattice, with n × (H2O taken up) on each face of the cell. What changes is the number n.", "A free film of polar orthorhombic (Pca2₁) Hf0.5Zr0.5O2 with (111) faces, 5 layers of cations thick, at its crystal's own lattice, with 3 × (H2O taken up) on each face of the cell. What changes is what cancels the polarisation's bound charge."], "method": "Plane-wave PAW DFT in VASP 6.6.1, with static nuclei and a 600 eV cutoff, on a neutral periodic film of Zr10Hf10O46H12 with 14 Å of vacuum and a dipole correction. It was cut from the crystal's r²SCAN+rVV10 structure (indexed on a cell of 5.248, 5.039 and 5.061 Å at 90.0°, 90.2° and 90.0°), with a face of 7.142 × 7.275 Å at 60.9°. Hf and Zr fill alternate planes, which cross the film. Energies are on a 1×2 k-mesh that is shifted off Γ. Levels are on a 2×2 one with Γ, which can miss a band's edge, and so are HSE06's energies, as differences from r²SCAN+rVV10's. One-shot HSE06 is HSE06's energy and levels on r²SCAN+rVV10's orbitals, without self-consistency. There is no vibrational energy, substrate or electrode. The learned potential PET-MAD, with an electrostatic term of ours, relaxed 1435 arrangements of a face on 1 cut of the crystal, with the inside held, and then 48 whole films. With its steps, r²SCAN+rVV10 relaxed 3 structures, and this is the lowest that keeps the phase. The others ended +0.06 and +0.14 eV from it. No larger cell was searched, and no other phase unless the film fell into it. Every atom was free, with no symmetry. The other functionals' values are single points on that structure and on its crystal's. By our own marks, a film keeps its phase if at most a twentieth of its middle layers' bonds break, as few are new, and as vectors they lie within 0.35 Å of the crystal's on average. A bond that moves by over 1.2 Å counts as broken.", "known_errors": ["r²SCAN+rVV10's adsorption energies of water, with no vibrations, against 10 heats measured on oxides' powders: 39% off on average (our mark is 25%), and 10 are too large in size; the changes between them are 59% off (mark 50%), and 26 of 33 go the right way. This missed our marks.", "r²SCAN+rVV10's adsorption energies of water and ammonia, with no vibrations, against 6 from thermal desorption off single faces of TiO2 and MgO: 24% off on average (our mark is 25%), and 5 are too large in size; the changes between them are 40% off (mark 50%), and 6 of 6 go the right way. This met our marks.", "r²SCAN+rVV10's surface energies with water, against 7 measured on powders: 62% off on average (our mark is 25%), and 0 are too large in size; the changes between them are 92% off (mark 50%), and 13 of 17 go the right way. This missed our marks.", "The crystals' ionisation energies in HSE06, one-shot or self-consistent, against 9 from photoemission on oxides and GaN: 7% off on average (our mark is 10%), and 3 are too large in size; the changes between them are 71% off (mark 50%), and 24 of 27 go the right way. This missed our marks.", "A search with twice the effort, from another seed, found a lower form, by over 0.02 J/m², in 3 of 34 films with an ending or moved ions that keep their phase. The largest gain was 0.09 J/m², or 8% of their mean surface energy.", "The records give the forms so found, but a film with no such start may have missed as much.", "With hydrogen on the faces, the levels depend on which of several nearly tied arrangements is lowest. In 33 of our first 94 watered films with several forms, those within 0.1 eV of each other differed by over 0.5 eV in the vacuum's step, and by up to 1.9 eV, or 30% of an ionisation energy.", "In PBEsol, Quantum ESPRESSO's energies for each area differ from VASP's by 1.1% on average, in 82 of our bare films.", "On average over the 306 of our bare Hf0.5Zr0.5O2 films that had both, one-shot HSE06 differs from self-consistent HSE06 by 0.2% in the energy for each area, +0.05 eV (+0.6%) in the ionisation energy and +0.13 eV (+2.4%) in the gap."], "doubts": ["Some of these results are doubtful; see the notes after them."], "thickness_at_the_crystal's_density_nm": 1.47, "r²SCAN+rVV10_phase": "Of the 53 bonds that its middle has as cut, it has broken 0, and it has made 0 new. As vectors they lie 0.12 Å from the crystal's. The coordination there is 6.6. So it keeps its phase.", "energies": {"about": "The film's energy over that of its crystal and the gases, for the area of its two faces, so it's their mean. The cell takes up 6 H2O, as free molecules at 0 K.", "excess_energy_J_per_m2": {"r²SCAN+rVV10": 0.141, "r²SCAN": 0.049, "PBEsol": 0.004, "LDA": -0.191, "one-shot HSE06": 0.106}, "the_compound's_usual_phase": "monoclinic (P2₁/c)", "the_film's_energy_over_that_phase's_crystal_and_the_gases_meV_per_cation": {"r²SCAN+rVV10": 78.6, "r²SCAN": 68.4, "PBEsol": 56.3, "LDA": -10.7, "one-shot HSE06": 96.2}, "its_own_crystal's_part_of_that_meV_per_cation": {"r²SCAN+rVV10": 38.7, "r²SCAN": 54.6, "PBEsol": 55.2, "LDA": 43.3, "one-shot HSE06": 66.1}, "coverage": "6.61 × (H2O taken up) per nm²", "energy_of_the_change_from_the_bare_film_eV": {"for": "each (H2O taken up)", "r²SCAN+rVV10": -1.437, "r²SCAN": -1.289, "PBEsol": -1.272, "LDA": -1.682, "one-shot HSE06": -1.123, "methods_agree_on_the_sign": "yes"}}, "r²SCAN+rVV10_stress": {"about": "The film's stress beyond its crystal's, as the mean of its two faces. It's positive where a face would shrink, and x is along the cell's first axis.", "excess_stress_N_per_m": {"xx": -1.08, "yy": -0.17, "xy": -0.35}}, "r²SCAN+rVV10_polarisation": {"the_crystal's_bound_charge_by_formal_charges": "0.87 e on each face of the cell (31 μC/cm²), positive on the bottom", "cations'_mean_shift_against_the_anions_along_x_y_and_the_normal_A": {"in_the_crystal": [0.204, -0.127, -0.16], "in_the_film's_middle": [0.193, -0.104, -0.052]}, "about_that_shift": "The film's is the crystal's, plus the mean change in each middle cation's offset from the centre of the 8 anions that are its nearest in the unstrained crystal. ", "that_shift_in_the_middle_along_the_crystal's_as_percent_of_it": 73}, "levels_eV": {"the_top's_vacuum_over_the_bottom's": {"r²SCAN+rVV10": 1.8, "r²SCAN": 1.8, "PBEsol": 1.62, "LDA": 1.64}, "about_the_edges": "Against the vacuum beside each face. The film's own edges are its last filled and first empty levels, wherever in the film they lie. The crystal's edges are those of the bulk, placed by the mean potential at the middle layers' cations, so they leave out surface states and confinement.", "the_film's_own_edges": {"r²SCAN+rVV10": {"top": {"ionisation_energy": 6.98, "electron_affinity": 3.34}, "bottom": {"ionisation_energy": 5.18, "electron_affinity": 1.54}, "gap": 3.64}, "one-shot HSE06": {"top": {"ionisation_energy": 7.75, "electron_affinity": 2.86}, "bottom": {"ionisation_energy": 5.96, "electron_affinity": 1.06}, "gap": 4.89}}, "the_crystal's_edges": {"r²SCAN+rVV10": {"top": {"ionisation_energy": 7.47, "electron_affinity": 2.92}, "bottom": {"ionisation_energy": 5.67, "electron_affinity": 1.12}, "gap": 4.55}, "one-shot HSE06": {"top": {"ionisation_energy": 8.21, "electron_affinity": 2.44}, "bottom": {"ionisation_energy": 6.42, "electron_affinity": 0.64}, "gap": 5.78}}, "change_in_the_crystal's_ionisation_energy_from_the_bare_film_as_the_faces'_mean": {"r²SCAN+rVV10": -0.74, "one-shot HSE06": -0.74, "methods_agree_on_the_sign": "yes"}}, "r²SCAN+rVV10_structure": {"about": "Coordinations are Hoppe's effective ones, with their weighted bond lengths. An anion's charge is Bader's, with its hydrogens'. A face's anions are those down to 1.2 Å under its outer layer of cations.", "space_group_within_0.05_A": "P1", "its_cut_leaves_two_like_faces": false, "the_crystal": {"coordination": 6.8, "bond_A": 2.139, "bader_charge_e": 2.67, "anions": ["4 O on 3 cations at 2.11 Å, -1.33 e", "4 O on 4 cations at 2.18 Å, -1.35 e"]}, "layers_of_cations_from_the_top": {"coordination": [6.6, 6.6, 6.6, 6.4, 6.2], "bond_A": [2.135, 2.128, 2.13, 2.125, 2.12], "bader_charge_e": [2.68, 2.67, 2.67, 2.67, 2.67]}, "spacings_between_them_A": [2.956, 2.964, 2.968, 2.984], "their_changes_from_the_crystal's_percent": [0.3, 0.5, 0.7, 1.2], "each_face's_anions_and_any_foreign_ones_inside": {"top": ["4 O on 3 cations at 2.12 Å, -1.32 e", "2 O on 4 cations at 2.18 Å, -1.35 e", "2 OH on 1 cation at 2.09 Å, -0.68 e", "2 OH on 2 cations at 2.12 Å, -0.68 e", "1 OH2 on 1 cation at 2.32 Å, +0.03 e"], "bottom": ["4 O on 3 cations at 2.12 Å, -1.32 e", "2 O on 4 cations at 2.20 Å, -1.35 e", "2 OH on 1 cation at 2.09 Å, -0.69 e", "1 OH on 2 cations at 2.16 Å, -0.70 e", "1 OH on 3 cations at 2.33 Å, -0.71 e", "1 OH2 on 1 cation at 2.35 Å, -0.01 e"]}, "cell_A": [[7.142, 0.0, 0.0], [3.541, 6.355, 0.0], [0.0, 0.0, 31.3]], "fractional_positions": {"H": "0.8232 0.5584 0.7763; 0.9979 0.7834 0.7756; 0.5693 0.3959 0.7729; 0.2166 0.7697 0.7719; 0.3238 0.3264 0.7498; 0.7665 0.8462 0.7411; 0.2712 0.9633 0.2622; 0.7192 0.9335 0.2532; 0.4826 0.6738 0.2445; 0.8524 0.5248 0.2422; 0.0702 0.5343 0.2384; 0.0945 0.8246 0.2237", "O": "0.0635 0.8728 0.7706; 0.4362 0.4912 0.7592; 0.8845 0.6159 0.7567; 0.2655 0.2547 0.7319; 0.7257 0.9754 0.7231; 0.8106 0.3118 0.7127; 0.3194 0.8616 0.7117; 0.1403 0.6466 0.6917; 0.6776 0.6785 0.6739; 0.1312 0.1856 0.6632; 0.5161 0.2674 0.6614; 0.9290 0.9608 0.6378; 0.4092 0.6423 0.6253; 0.9861 0.5416 0.6211; 0.4734 0.9916 0.6186; 0.8046 0.3373 0.5977; 0.3358 0.3546 0.5787; 0.7897 0.8721 0.5700; 0.1782 0.9533 0.5666; 0.5924 0.6451 0.5407; 0.0637 0.3307 0.5305; 0.6468 0.2291 0.5270; 0.1364 0.6766 0.5268; 0.4627 0.0238 0.5035; 0.9942 0.0372 0.4838; 0.4459 0.5561 0.4748; 0.8407 0.6396 0.4718; 0.2475 0.3293 0.4465; 0.7229 0.0148 0.4358; 0.3026 0.9170 0.4322; 0.7972 0.3619 0.4316; 0.1233 0.7089 0.4095; 0.6538 0.7225 0.3893; 0.5054 0.3239 0.3795; 0.1033 0.2472 0.3786; 0.9122 0.0098 0.3502; 0.3798 0.7048 0.3405; 0.4573 0.0477 0.3376; 0.9626 0.6092 0.3362; 0.7746 0.4004 0.3116; 0.3237 0.4042 0.2965; 0.7629 0.9425 0.2820; 0.1440 0.0293 0.2805; 0.5550 0.7464 0.2559; 0.0068 0.4430 0.2467; 0.1651 0.6992 0.2409", "Hf": "0.9985 0.9921 0.7007; 0.9905 0.4723 0.6968; 0.6668 0.6721 0.6036; 0.6514 0.1676 0.6024; 0.3247 0.3606 0.5096; 0.3096 0.8514 0.5076; 0.9807 0.0444 0.4136; 0.9702 0.5381 0.4125; 0.6266 0.2292 0.3212; 0.6398 0.7326 0.3198", "Zr": "0.4845 0.5332 0.6950; 0.4635 0.0183 0.6867; 0.1440 0.2174 0.5979; 0.1333 0.7070 0.5976; 0.8045 0.9007 0.5047; 0.7930 0.3909 0.5008; 0.4613 0.5914 0.4101; 0.4494 0.0779 0.4072; 0.1241 0.2861 0.3140; 0.1215 0.7552 0.3070"}}, "notes_on_the_results": {"doubts": ["By formal charges, the crystal's polarisation and any moved ions leave over 11 μC/cm² on each face. So its energy and stress include those of the field and the changed polarisation throughout it, and aren't its faces' own."]}, "run_times": ["a crystal's r²SCAN+rVV10 relaxation in VASP, with steps from PET-MAD, 5 runs (12 to 24 atoms): 246 to 776 s each on 16 vCPUs (AMD EPYC, Intel Xeon).", "a search of the faces with the learned potential PET-MAD, 5 runs (60 to 78 atoms): 336 to 1,131 s each on 16 vCPUs (AMD EPYC, Intel Xeon).", "a film's r²SCAN+rVV10 relaxation in VASP, with steps from PET-MAD, 6 runs (60 to 78 atoms): 711 to 2,825 s each on 16 vCPUs (AMD EPYC).", "relaxations with the learned potential PET-MAD, 2 runs (60 to 78 atoms): 57 to 122 s each on 8 vCPUs (Intel Xeon).", "a film's single points in VASP, in r²SCAN+rVV10, r²SCAN, PBEsol and the LDA, with Bader's charges by critic2, 2 runs (60 to 78 atoms): 1,193 to 1,797 s each on 16 vCPUs (AMD EPYC).", "a film's one-shot HSE06 single point in VASP, after one in r²SCAN+rVV10 (78 atoms): 1,048 s on 32 vCPUs (AMD EPYC).", "a crystal's single points in VASP, in r²SCAN+rVV10, r²SCAN, PBEsol and the LDA, with Bader's charges by critic2 (12 atoms): 248 s on 8 vCPUs (AMD EPYC).", "a crystal's one-shot HSE06 single point in VASP, after one in r²SCAN+rVV10, 3 runs (12 atoms): 174 to 248 s each on 8 vCPUs (AMD EPYC).", "a crystal's single points in VASP, in r²SCAN+rVV10, r²SCAN, PBEsol and the LDA, with Bader's charges by critic2, 2 runs (12 atoms): 169 to 322 s each on 16 vCPUs (AMD EPYC).", "a film's one-shot HSE06 single point in VASP, after one in r²SCAN+rVV10 (60 atoms): 1,183 s on 16 vCPUs (Intel Xeon).", "a molecule's r²SCAN+rVV10 relaxation in VASP, and its single points in the other functionals (3 atoms): 457 s on 16 vCPUs (AMD EPYC)."]}